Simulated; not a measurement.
{"formula": "Hf3ZrSe8", "space_group": "R-3m", "property": "orbital make-up of the electronic states", "method": {"name": "r²SCAN+rVV10, with Löwdin's projections of the states", "program": "our DFT code", "known_error": "In our tests on 61 crystals, our DFT code and VASP agreed within 0.05 eV on a centre and 1 point on a share nine times in ten, but another choice of orbitals often changes a share by 10 to 60% of itself, and typically moves a centre by 0.1 eV, or by 0.3 for an early metal's d and 0.7 for a metal's p."}, "notes": ["Our DFT code projects the states on free atoms' orbitals, made orthogonal by Löwdin's method, and our own script averages over energy, so counts and shares are approximate.", "A shell's centre is the mean energy of the middle 80% of its filled states, over all its element's atoms, and its marks are the means around their 10% and 90% points. Its count includes its share of the bonds, so a formally empty shell has one too.", "Energies are from the valence-band top, and states are counted down to −17 eV. A shell may have gaps between its marks, so its centre is a mean and needn't be a level. Weight in a distant band can pull a mark far out, and the centre too.", "The shares of the highest filled and the lowest empty state are means over any states that are degenerate with them. Those within 0.3 eV can differ, since a flatter band nearby can outweigh that state.", "The rest of the states lies in shells that aren't named, such as most elements' outer s, or in no orbital, as between the atoms. Most metals' empty p shells aren't projected on, so their neighbours' counts and shares take in part of that weight.", "These states are calculated without spin–orbit coupling, which would split Hf 5d and Se 4p.", "The remaining notes are on the crystal's structure and ground state.", "With spin–orbit coupling a gap in r²SCAN+rVV10 is usually too narrow, so it needn't be nearer the real one than the gap without."], "caution": "The crystal's structure or ground state is in some doubt; see the notes after the results.", "values": {"filled_shells": {"Hf 5d": {"electrons_per_atom": 2.7, "centre_eV": null, "lower_mark_eV": null, "upper_mark_eV": -1.7}, "Zr 4d": {"electrons_per_atom": 2.6, "centre_eV": null, "lower_mark_eV": null, "upper_mark_eV": -1.6}, "Se 4p": {"electrons_per_atom": 4.5, "centre_eV": -2.56, "lower_mark_eV": -4.2, "upper_mark_eV": -1.0}}, "shares_within_0.3_eV_of_the_valence_band_top_percent": {"Se 4p": 94, "Hf 5d": 3, "Zr 4d": 1, "the rest": 2}, "shares_within_0.3_eV_of_the_conduction_band_bottom_percent": {"Hf 5d": 49, "Zr 4d": 27, "Se 4p": 17, "the rest": 7}, "shares_of_the_highest_filled_state_percent": {"Se 4p": 98, "the rest": 2}, "shares_of_the_lowest_empty_state_percent": {"Hf 5d": 53, "Zr 4d": 25, "Se 4p": 15, "the rest": 6}}, "structure": {"cell": {"a": 7.526, "c": 19.068}, "sites": [["Hf", "9d", 0.5, 0, 0.5], ["Zr", "3b", 0, 0, 0.5], ["Se", "6c", 0, 0, 0.2483], ["Se", "18h", 0.1654, 0.8346, 0.0848]], "relaxed_in": "r²SCAN+rVV10", "starting_structure": "a calculated one from the Alexandria database"}, "ground_state": {"method": "r²SCAN+rVV10", "program": "our DFT code", "energy_above_hull_meV_per_atom": 9, "magnetic_order": "none"}, "notes_on_the_results": {"notes": ["Part of Hf 5d lies far down, among the s bands, which pull its lower mark down to −10.7 eV, and can pull its centre too, which comes out at −3.56 eV, so neither is given as a value.", "Part of Zr 4d lies far down, among the s bands, which pull its lower mark down to −9.2 eV, and can pull its centre too, which comes out at −3.20 eV, so neither is given as a value.", "The remaining notes are on the crystal's structure and ground state.", "The crystal's relaxation began in space group C2/m with 12 atoms in the primitive cell, and ended within 0.03 Å of the higher symmetry of space group R-3m.", "At its size, the gap in r²SCAN+rVV10 is typically 20 to 40% too narrow, by our tests, and can be under half the real one."]}, "run_times": {"this_property": ["Our DFT code, r²SCAN+rVV10 single point with density of states (12 atoms, 6×6×6 k-mesh, 11×11×11 k-mesh for the density of states): 98 s on 16 vCPUs (AMD EPYC)."]}}